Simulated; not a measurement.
{"formula": "CrNbSe5", "space_group": "P2_1/m", "property": "surface energy and work function", "of": {"face": "(1 0 0)", "termination": "Se, with Se at 1.14 Å and Se at 1.60 Å beneath it as cut"}, "method": {"name": "r²SCAN+rVV10 on a slab", "program": "dft", "known_error": "In our r²SCAN tests on four faces of Fe and Ni, work functions were 0.25 to 1.0 eV too low, and Fe's mean surface energy matched measurement; other magnets' are untested."}, "notes": ["The slab was started in the crystal's magnetic order, and no other was tried at the face.", "The surface stress is rough: in our test on one face of a metal, it went from 0.8 to 1.9 N/m with the mesh and the thickness.", "Layers, chains or molecules can stay where the learned potential left them, with forces under the limit, so the outer atoms' moves are unsure.", "The moments are sizes, for each element's outermost atoms, however deep those lie. Each is within a sphere whose radius is about 0.4 of its atom's shortest bond, so a change in that bond at the face changes the value by that alone.", "The cut breaks no bond between nearest neighbours.", "The slab is bare and stoichiometric. A learned potential (PET-OMat) chose its cut and starting positions, from which r²SCAN+rVV10 relaxed it. A reconstruction may have been missed, and no other thickness was tried.", "The remaining notes are on the crystal's structure and ground state.", "Without a U, r²SCAN+rVV10 can turn an insulating sulfide or selenide with moments into a metal, as r²SCAN did GaV₄S₈ in our tests, though most such metals had no gap in HSE06 either.", "r²SCAN+rVV10 can give a metal moments that are too large, or that the real one lacks, and can choose the wrong order."], "caution": "The crystal's structure or ground state is in some doubt; see the notes after the results.", "structure": {"cell": {"a": 9.153, "b": 3.539, "c": 10.469, "beta": 116.8}, "sites": [["Cr", "2e", 0.0736, 0.25, 0.3949], ["Nb", "2e", 0.7645, 0.25, 0.8619], ["Se", "2e", 0.019, 0.25, 0.1347], ["Se", "2e", 0.1393, 0.25, 0.6513], ["Se", "2e", 0.3356, 0.25, 0.0041], ["Se", "2e", 0.4757, 0.25, 0.2579], ["Se", "2e", 0.7201, 0.25, 0.5856]], "relaxed_in": "r²SCAN+rVV10", "starting_structure": "a calculated one from the Materials Project", "slab": {"atoms": 28, "thickness_A": 16.3, "surface_cell": {"a": 3.54, "b": 10.47, "gamma": 90.0}}}, "values": {"surface_energy_J_per_m2": 0.23, "cleavage_energy_meV_per_A2": 28.9, "work_function_eV": 4.93, "tensile_surface_stress_averaged_over_directions_N_per_m": 0.4, "outer_atoms_move_out_from_slab_middle_A": {"Se": -0.06}, "moment_within_spheres_of_topmost_atoms_μB": {"Cr": 2.82}, "their_moment_within_spheres_in_the_crystal_μB": {"Cr": 2.81}}, "ground_state": {"method": "r²SCAN+rVV10", "program": "dft", "energy_above_hull_meV_per_atom": 0, "magnetic_order": "ferromagnetic", "kind_of_order_is_decided_in_this_method": false}, "notes_on_the_results": {"notes": ["The remaining notes are on the crystal's structure and ground state.", "The magnetic order is undecided, since the lowest states are too close to rank with confidence."]}, "run_times": {"this_property": ["The learned potential PET-OMat, first guess at the structure, which DFT may not use (14 atoms): 10 s on 4 vCPUs (Intel Xeon).", "The learned potential PET-OMat, screening and relaxations of candidate slabs, 3 runs (at most 96 atoms): from 68 s (1 face) to 4.7 min (14 faces) on 16 vCPUs, summing to 7.8 min.", "r²SCAN+rVV10 relaxation in a fixed cell (28 atoms, 44 k-points, spin-polarised, cell with vacuum, 6 steps): 96 s on 16 vCPUs (AMD EPYC).", "r²SCAN+rVV10 single point, 2 runs (spin-polarised): 53 s (14 atoms, 768 k-points) and 95 s (28 atoms, 96 k-points, cell with vacuum) on 16 vCPUs.", "r²SCAN+rVV10 relaxation in a fixed cell, 2 runs (spin-polarised, cell with vacuum): 99 s (28 atoms, 44 k-points, 7 steps) and 3.3 min (42 atoms, 33 k-points, 8 steps) on 16 vCPUs (AMD EPYC).", "r²SCAN+rVV10 single point, 4 runs (spin-polarised): from 73 s (14 atoms, 672 k-points) to 3.4 min (42 atoms, 64 k-points, cell with vacuum) on 16 vCPUs (AMD EPYC), summing to 7.4 min.", "Together these used 6.5 vCPU-hours.", "These runs were for 3 cuts of its faces together."]}}